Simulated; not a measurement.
{"formula": "V", "space_group": "Im-3m", "property": "orbital make-up of the electronic states", "method": {"name": "r²SCAN, with Löwdin's projections of the states", "program": "our DFT code", "known_error": "In our tests on 61 crystals, our DFT code and VASP agreed within 0.05 eV on a centre and 1 point on a share nine times in ten, but another choice of orbitals often changes a share by 10 to 60% of itself, and typically moves a centre by 0.1 eV, or by 0.3 for an early metal's d and 0.7 for a metal's p."}, "notes": ["Our DFT code projects the states on free atoms' orbitals, made orthogonal by Löwdin's method, and our own script averages over energy, so counts and shares are approximate.", "A shell's centre is the mean energy of the middle 80% of its filled states, over all its element's atoms, and its marks are the means around their 10% and 90% points. Its count includes its share of the bonds, so a formally empty shell has one too.", "Energies are from the Fermi level, and states are counted down to −17 eV. A shell may have gaps between its marks, so its centre is a mean and needn't be a level. Weight in a distant band can pull a mark far out, and the centre too.", "Densities of states are of both spins, and are converged to about 5%, except beside narrow peaks and in dips. Those at the Fermi level are averaged over about 0.1 eV, so beside a steep edge they take in its tail.", "The rest of the states lies in shells that aren't named, such as most elements' outer s, or in no orbital, as between the atoms. Most metals' empty p shells aren't projected on, so their neighbours' counts and shares take in part of that weight."], "structure": {"cell": {"a": 2.982}, "sites": [["V", "2a", 0, 0, 0]], "relaxed_in": "r²SCAN", "starting_structure": "a calculated one from the Open Quantum Materials Database"}, "values": {"filled_shells": {"V 3d": {"electrons_per_atom": 4.0, "centre_eV": -1.33, "lower_mark_eV": -2.9, "upper_mark_eV": -0.2}}, "states_at_the_fermi_level_per_eV_per_atom": 1.67, "mean_states_per_eV_per_atom_in_ranges_from_the_fermi_level": {"−1.5 to 0 eV": 1.82, "−0.3 to 0 eV": 2.08, "0 to 0.3 eV": 1.4, "0 to 1.5 eV": 0.74}, "shares_at_the_fermi_level_percent": {"V 3d": 87, "the rest": 13}, "states_at_the_fermi_level_per_eV_per_atom_of_its_element": {"V 3d": 1.45}}, "ground_state": {"method": "r²SCAN", "program": "our DFT code", "energy_above_hull_meV_per_atom": 0, "magnetic_order": "none"}, "notes_on_the_results": {"notes": ["Within 1.5 eV of the Fermi level the density of states, per eV and atom and averaged over about 0.1 eV, is highest (2.29) at −1.20 eV. It stays above half of that from −1.38 to +0.33 eV. Within 1.5 eV of the Fermi level it is lowest (0.43) at +0.85 eV.", "The remaining notes are on the crystal's structure and ground state.", "The crystal's relaxation began in space group R-3m with 1 atom in the primitive cell, and ended within 0.03 Å of the higher symmetry of space group Im-3m."]}, "run_times": {"this_property": ["Our DFT code, r²SCAN single point with density of states (1 atom, 17×17×17 k-mesh, 31×31×31 k-mesh for the density of states): 3 s on 4 vCPUs (AMD EPYC)."]}}